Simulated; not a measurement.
{"formula": "Ra2ZnPuO6", "space_group": "Fm-3m", "property": "magnetic ground state among collinear orders", "method": {"name": "r²SCAN", "program": "dft", "known_error": "On compounds of Ce, Yb and the actinides in our tests, it told rightly whether a magnet has a net moment or is an antiferromagnet in 29 of 41, and gave moments to 30 of 43 that have no magnetic order."}, "notes": ["The moments are spins alone, and a site's is that within a sphere whose radius is about 0.4 of its atom's shortest bond.", "Nearly all the compounds of Ra from which the hull is built are copies of like elements' compounds, so a missing competing phase is likelier than usual.", "A partly filled 5f shell has several states in r²SCAN, and a calculation can end in one that is up to 0.1 eV per atom above the lowest, with another gap and another ranking of the magnetic orders.", "The moments on plutonium are the spins alone, without the orbital moment, which opposes the spin and is usually as large or larger. The real moments on plutonium, and their order, may be quite different, or they may vanish.", "r²SCAN puts the filled 5f levels of plutonium too high and the empty ones too low, so the real gap may be much wider than r²SCAN's, as it was by 1.5 to 2 eV in our tests of three dioxides.", "With spin–orbit coupling a gap in r²SCAN is usually too narrow, so it needn't be nearer the real one than the gap without."], "caution": "Some of these results are doubtful; see the notes after them.", "values": {"magnetic_order": "antiferromagnetic", "kind_of_order_is_decided_in_this_method": true, "net_moment_μB_per_formula_unit": 0.0, "site_moments_μB": {"Pu": [2.08, -2.08], "O": [0.06, -0.06]}, "with_spin_orbit": {"sizes_of_spin_moments_μB": {"Pu": 1.89}}, "without_it_on_the_same_k_points": {"sizes_of_spin_moments_μB": {"Pu": 2.08}}, "list_of_orders_from_another_structure_or_filling": [{"order": "the ground state's order (spins opposed in half of the Pu–Pu pairs at 5.98 Å)", "energy_meV_per_magnetic_atom": -314}, {"order": "spins opposed in 2/3 of the Pu–Pu pairs at 5.98 Å", "energy_meV_per_magnetic_atom": -69}, {"order": "parallel spins", "energy_meV_per_magnetic_atom": 0}, {"order": "no moments", "energy_meV_per_magnetic_atom": 29}]}, "structure": {"cell": {"a": 8.456}, "sites": [["Ra", "8c", 0.25, 0.25, 0.25], ["Zn", "4a", 0, 0, 0], ["Pu", "4b", 0.5, 0.5, 0.5], ["O", "24e", 0.2546, 0, 0]], "relaxed_in": "r²SCAN", "starting_structure": "a guess, made by putting other elements into another crystal's structure, with its cell estimated from like compounds, by learned potentials and a fit to DFT's volumes"}, "ground_state": {"method": "r²SCAN", "program": "dft", "energy_above_hull_meV_per_atom": 0}, "notes_on_the_results": {"notes": ["The values with spin–orbit coupling rest on a further run, with no atom moved and the spins started along c. All the others leave it out. A first run with the coupling lost most or all of the spin moments, or their order, so the values with it are from a repeat, which started from larger moments and ended lower in energy. A small change in an actinide's spin doesn't show that the coupling matters little.", "By their coarse meshes of k-points, the list's energies can be several meV off.", "Spins are opposed in half of the Pu–Pu pairs at 5.98 Å and in all at 8.46 Å. The spins form alternating (111) layers, 4.9 Å apart.", "This is the lowest state found from eight collinear starts. The list's distances and energies, per Pu, are from rougher runs with fewer k-points, on the structure to which parallel spins first relaxed. With the two compared states relaxed and with the full k-points, this state lies 4.2 meV per Pu below parallel spins. In the list, the states at −69 and 0 are metals.", "The starting structure's symmetry leaves electrons in a partly filled degenerate level, which this order's lower symmetry splits. Parallel spins weren't found with the same distortion, so the small difference between the two may hold more than a coupling of the spins.", "Spin–orbit coupling, which the search of orders leaves out, splits an f shell's levels by itself, so the real crystal may gain nothing by distorting.", "In its magnetic order, a distortion strains the crystal by up to 0.4%, which is averaged out in the structure that is given.", "The list is from before parallel spins gained 312 meV per Pu, so its differences hold much of that gain, and aren't couplings of the spins."]}}